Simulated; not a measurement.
{"formula": "Mn3Ge", "space_group": "Pm-3m", "property": "dilute substitutional solute", "of": {"solute": "Si"}, "method": {"name": "r²SCAN supercell, relaxed in a fixed cell and corrected for its strain", "program": "dft", "known_error": "In pure non-magnetic metals, plain r²SCAN missed 22 measured heats of solution by 0.13 eV on average and up to 0.5, 32 changes of volume by 0.6 Å³ and up to 3.8, with transition metals' the worst, and 18 bindings with a vacancy by 0.07 eV and up to 0.2, and all three heats at saturation were 0.3 to 0.7 eV too high; no compound was checked; no magnet was checked in this functional."}, "notes": ["One atom of Si took the place of one of Ge or Mn in an antiferromagnetic supercell of 64 atoms that repeats every 10.7 Å, and the atoms were relaxed in the fixed cell. Each of three unlike sites was calculated.", "The remaining notes are on the crystal's structure and ground state.", "A real form can lie above another if it is made at high pressure or temperature. DFT can also misrank two forms, as r²SCAN puts rutile above anatase, and hcp Co above bcc.", "A non-collinear magnetic order, of which none was calculated, may be lower.", "r²SCAN can give a metal moments that are too large, or that the real one lacks, and can choose the wrong order.", "r²SCAN's large moments on Mn made several metals' volumes over 5% too large in our tests."], "caution": "The crystal's structure or ground state is in some doubt; see the notes after the results.", "values": {"replaces": "Ge", "heat_of_solution_from_its_element_eV": -0.79, "chemical_potential_of_the_replaced_atom_for_that_heat_from_its_element_eV": -0.48, "heat_of_solution_at_saturation_eV": 0.2, "change_of_volume_Å3_per_solute_atom": -4.4}, "structure": {"cell": {"a": 3.809}, "sites": [["Mn", "3c", 0, 0.5, 0.5], ["Ge", "1a", 0, 0, 0]], "relaxed_in": "r²SCAN", "starting_structure": "a calculated one from the Materials Project"}, "ground_state": {"method": "r²SCAN", "program": "dft", "energy_above_hull_meV_per_atom": 21, "magnetic_order": "antiferromagnetic"}, "notes_on_the_results": {"notes": ["Its heat of solution on Ge is −0.79 eV, counted from Si (space group Fd-3m), so dissolving it gives off heat. By these energies the host lies above a mixture of other phases, and so can't grow in equilibrium. The conditions that those would set stand in for its growth, with a chemical potential, counted from the element at 0 K, of −0.48 eV for Ge. The heat would be 0.13 eV on Mn and 0.25 eV on Mn. At saturation the heat on Ge is 0.20 eV, with chemical potentials, counted from the elements at 0 K, of −1.00 eV for Si and −0.48 eV for Ge, in equilibrium with solid Mn₄Ge from our own calculations, solid Mn₅Ge₂ from the Materials Project and solid Mn₃Si from our own calculations. That heat depends on how stable solid Mn₄Ge and solid Mn₃Si really are, for which only a predicted structure was used. The higher the heat at saturation, the less dissolves. The host lies 21 meV per atom above its competing phases of other formulas, and is taken as level with them for the chemical potentials, which is a convention: setting them by the host and some of those phases could move a heat by many times that much.", "With the Si on Ge, relaxing moves the nearest atoms: 12 Mn by 0.03 Å inwards. The Si stays on the site, and as nearest neighbours has 12 Mn at 2.59 to 2.71 Å. By the cell's stress and the host's bulk modulus, each atom of Si would shrink the crystal by 4.4 Å³, or 32% of a mean atom's volume. The Si itself has next to no moment. The cell has a net moment of 0.45 μB.", "On Mn the Si would change the volume by −2.4 Å³, and has 8 Mn at 2.61 Å and 4 Ge at 2.80 Å. On Mn it would change the volume by −2.6 Å³, and has 8 Mn at 2.61 to 2.66 Å and 4 Ge at 2.72 to 2.80 Å.", "No site between the atoms was calculated. Each cell was relaxed again after the Si had been pushed 0.3 Å off its place, so that no symmetry could hold it. That gained no more than 0.02 eV. A lower form may still have been missed. Zero-point motion and the entropy of vibrations are left out.", "The remaining notes are on the crystal's structure and ground state.", "Another structure of this formula, one from our own calculations in space group I4/mmm, lies 15 meV per atom below the crystal.", "In its magnetic order, a distortion strains the crystal by up to 1.4% and shifts atoms by up to 0.07 Å, which is averaged out in the structure that is given."]}, "run_times": {"this_property": ["Choice of a supercell: 3 s on 16 vCPUs (AMD EPYC).", "r²SCAN single point, 6 runs (spin-polarised): from 14 s (8 atoms, 1,536 k-points) to 7.2 min (64 atoms, 192 k-points) on 16 vCPUs (AMD EPYC), summing to 15 min.", "r²SCAN relaxation in a fixed cell, 9 runs (64 atoms, 16 k-points, spin-polarised): from 85 s (5 steps) to 3.9 min (6 steps) on 16 vCPUs (AMD EPYC), summing to 21 min.", "Together these used 9.7 vCPU-hours.", "Its runs, timed or not, include those on the perfect crystal, but not any shared ones behind its elements' energies and its competing phases."]}}